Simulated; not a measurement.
{"title": "A matched pair for the selective deposition of Mo: MoCl₅, with aniline as the inhibitor, on Mo(110) and on fluorinated HfO₂", "precursor": "MoCl₅ [molybdenum pentachloride]", "inhibitor": "aniline", "co-reactant": "H₂ [hydrogen]", "series": ["Selective deposition: MoCl₅ [molybdenum pentachloride], after aniline, on two surfaces. The first is bare Mo(110), and the second is each member in turn"], "method": "Plane-wave PAW DFT, on periodic slabs. Learned potentials quenched any glass and proposed the poses and paths, and r²SCAN+rVV10 refined the lowest, so it gives the structures, bond lengths and charges. The other functionals' energies are single points on those structures, with hybrids only where the slab has a gap. A lower pose or path may exist, and only a few sorts of first reaction were searched. On a layer those were up to three sorts at what is left of the surface, and one attack on the inhibitor.", "known_errors": "Such calculations failed our test of whether they predict a measured selectivity. A kinetic rule, which we fixed beforehand, turned their energies into a call of growth on one surface, on the other, or with no selectivity. It was right for 22 of 50 published cases (44%), where always saying “no selectivity” is right for 25. Of the 25 selective cases it got 6 and had 3 backwards, and it called 9 of the other 25 selective. Where all the functionals agreed it was right for 19 of 38. On 24 further cases it got 11, as does that same guess. This tests the slabs, the energies and that rule together, and says nothing of any one energy's accuracy. The simpler comparisons of rates that are given here weren't tested themselves, and neither they nor the methods' agreement should be read as a forecast of whether or where a film grows. Each surface is one small, ideal patch, which is taken to stay as it is. A rate is that of the most reactive site that was found, however scarce, so a face with few such sites can seem as reactive as one with many. Steps, grain boundaries, dirt, later reactions, the precursor's decomposition in the gas and the growth of nuclei are left out, so a ratio of first steps' rates isn't a film's selectivity. This method's transition states missed our check against measurements: r²SCAN+rVV10 put 18 of 19, mostly of small molecules on silicon and metals, lower against the gas than experiments do, and was off by 0.38 eV on average (76% of their mean size, or 3.7 decades in a rate at 250 °C), and rev-vdW-DF2 by 0.30 eV (59%). A second check judged r²SCAN+rVV10's mean errors by pass marks that we fixed beforehand. Its measurements are mostly of small molecules, and its desorptions mostly of weakly bound ones, near 200 K. The 55 free-energy barriers to desorption from metals were 22% off, mostly too high, which passes, but is no better than guessing one value for all (rev-vdW-DF2 was 30% off, mostly too low, and misses). Without Au and Ag r²SCAN+rVV10's error is 32%, which would miss. The 31 on bare oxides and graphite were 18% off, which passes (rev-vdW-DF2 was 29% off, and misses). The 20 prefactors of desorption were 1.5 decades off, mostly too high, which only just passes, but is no better than guessing one value for all. The 16 free-energy barriers to a first reaction on metals were 26% off, mostly too low, which misses (rev-vdW-DF2 was 26% off, mostly too low, and misses). The 14 free-energy barriers to a layer's decomposition on metals were 51% off, mostly too high, which misses, and is no better than guessing one value for all (rev-vdW-DF2 was 50% off, and misses). The worst was four times too high, in a perfect layer that left its fragments no free site, and 3 more layers gave no value. The 10 chances that a precursor reacts at a collision were 4.2 decades off, too high in 8, which misses, and is no better than guessing one value for all (rev-vdW-DF2 was 4.0 decades off, too high in 8, and misses). About half of those references are our estimates from the dose that saturates a face, whereas the calculation is for its best site. The 12 chances that H₂ or CH₄ reacts at a collision with a metal were 1.6 decades off, too high in 12, which passes (rev-vdW-DF2 was 1.0 decades off, too high in 10, and passes). The 43 full layers' densities were 27% off, which misses. On metals the outcome was right for 42 of 43 molecules that react on heating, and 18 of 27 that leave whole, which misses. Another 5 of its slowest cases hadn't ended. No rate was checked for a precursor of Mo, Ru or Hf, on a native oxide, or for any precursor on a layer. The fluorinated HfO₂ slab isn't in its lowest form. The values here count from the slab as it was prepared, unless they say otherwise.", "definitions": "Energies are electronic ones, in eV, with no zero-point term. A binding energy, a top and a reaction energy count from the surface and the molecule apart, and are negative where they lie lower. A reaction's top is its highest saddle, or what stands in for one, and its products may lie higher still. Its barrier is that top above the whole molecule's bound state, as it's given. No barrier was searched between that state and the gas or a path's start, so the desorption barrier is taken as the binding's size. A reaction's values are those of the site where its path was followed, and its product may lie lower at another. A table of the fastest reaction's rates takes each method's own fastest at each temperature. But on a layer each reaction's way in from the gas was followed too, and gives the top where it's the harder step. A layer's loss counts from the intact layer, with any co-reactant apart. It's that of one of the better-held molecules, so a weaker one may go sooner, and the last ones later. A method that has no value for it is given r²SCAN+rVV10's in the fates. Those and the uptakes are a freshly dosed layer's, before any co-reactant. A star marks what is bound to the surface, and ·H a molecule or ligand that has taken up a hydrogen.", "rates": {"about": "Rates are by transition-state theory, from each named method's energies on r²SCAN+rVV10's structures, with a value for each temperature. The spread is the range of the methods' logarithms. rev-vdW-DF2 and optB88-vdW are close kin, so their agreement shows little. Gases are ideal, with their translation, rigid rotation, symmetry number and spin. Calculated vibrations are r²SCAN+rVV10's harmonic ones, of the whole molecule and of the surface's light atoms that it engages. A small imaginary one counts as real, and any under 50 cm⁻¹ is raised to that. Vibrations from the clean face are r²SCAN+rVV10's harmonic ones for the same sort of state without the inhibitor, so they leave out any entropy that crowding takes. Estimated vibrations come from a rule of ours, which turns a gas's rigid motions into soft vibrations and is fitted to calculated ones, so their prefactors are only typical ones. On 919 calculated states, most of them outside that fit, it misses the free energy's thermal part by 12% on average (about 13-fold in a rate at 280 °C), and by far more with bulky ligands, so it's shifted to match a like calculated state where there is one. Every site is taken to cover 0.2 nm², to match the calculated one, to ignore its neighbours and to trap each molecule that strikes it while it's empty. Desorption follows from that by detailed balance. “At once” marks a constant over kT/h, about 10¹³ s⁻¹, where this theory fails and no spread is given. A reaction's rate is how fast an unreacted site is converted for good, if that were its only reaction. A product can fall back until its by-product leaves, or until a further step uses it up, which is assumed to take a second. Only the time that a site spends unreacted is counted, so a rate can exceed that step's. A reaction with no barrier, whose product lies below the bound molecule, is taken straight from the gas, with no wait as that molecule, so its rate is an upper limit. A layer's group that leaves as a molecule counts as lost only once it's in the gas. An H atom that splits off an arriving molecule on a metal is assumed not to return. The rate includes the wait for a molecule, so it can't exceed the collisions, and methods that all reach that limit may still differ on the barrier. Tunnelling, other conformers and a weakly bound molecule's free gliding are left out, so the spread isn't the whole error. These are single steps on an ideal face, and not rates of growth.", "celsius": [250, 400, 550], "pressures_Pa": {"precursor": 10, "inhibitor": 100, "co-reactant": 100}}, "surfaces": {"Mo(110)": {"is": "bare Mo(110)", "work_function_eV": {"r²SCAN+rVV10": 4.74}}, "fluorinated HfO₂": {"is": "amorphous HfO₂ with 6.7 F per nm²", "note": "This is one patch of 1.2 nm² of one glass, whose sites differ from each other and from other patches'.", "slab's_band_edges_from_the_vacuum_eV": {"r²SCAN+rVV10": {"highest_filled": -7.09, "lowest_empty": -2.74}, "HSE06-D3(BJ)": {"highest_filled": -7.78, "lowest_empty": -2.33}}}}, "precursor_on_the_clean_surfaces": {"Mo(110)": {"cell": "1.12 nm², 64 atoms before the gas, 3×3 k-points and 510 eV", "doubts": ["Some of these results are doubtful; see the notes after them."], "whole_molecule": {"held_by": "4 bonds between its Mo and the face's Mo and 8 bonds between its Cl and the face's Mo", "shortest_distances_Å": {"its Mo to the face's Mo": 2.58, "its Cl to the face's Mo": 2.41}, "its_most_stretched_bond": "Mo–Cl, by 16%", "binding_energy_eV": {"r²SCAN+rVV10": -6.78, "rev-vdW-DF2": -6.31, "optB88-vdW": -6.23, "spread": "0.55 eV (8%)"}, "vibrations": "calculated", "desorption": {"log10_prefactor_per_second_at_400_C": 17.4, "log10_rate_constant_per_second": {"r²SCAN+rVV10": [-46.6, -32.3, -23.3], "rev-vdW-DF2": [-42.0, -28.8, -20.4], "optB88-vdW": [-41.3, -28.2, -19.9], "spread": [5.3, 4.1, 3.4]}}}, "fastest_reaction_by_r²SCAN+rVV10_at_400_C": {"equation": "MoCl₅ → MoCl₄* + Cl*", "doubts": ["Some of these results are doubtful; see the notes after them."], "sort": "scission of its Mo–Cl bond", "bader_charge_of_the_gas's_atoms_at_its_end_e": -2.19, "reaction_energy_eV": {"r²SCAN+rVV10": -7.56, "rev-vdW-DF2": -6.98, "optB88-vdW": -6.85, "spread": "0.71 eV (9%)"}, "vibrations": "calculated", "notes_on_the_results": {"doubts": ["No barrier was found on the path to its product, so its rate is an upper limit."]}}, "notes_on_the_results": {"doubts": ["The search for poses also met a reacted state (MoCl₅ → MoCl₃* + Cl* + Cl*) at about -7.7 eV in r²SCAN+rVV10, below the bound molecule and every product on the surface that is given. No path to it is given, so the molecule may be held more firmly than these values and rates suggest."]}}}, "inhibitor_on_the_clean_surfaces": {"Mo(110)": {"cell": "1.12 nm², 64 atoms before the gas, 3×3 k-points and 510 eV", "whole_molecule": {"held_by": "10 bonds between its C and the face's Mo and 1 bond between its N and the face's Mo", "its_most_stretched_bond": "C–C, by 5%", "bader_charge_of_the_bound_molecule_e": -0.97, "binding_energy_eV": {"r²SCAN+rVV10": -3.47, "rev-vdW-DF2": -3.16, "optB88-vdW": -2.94, "spread": "0.53 eV (15%)"}, "vibrations": "calculated", "desorption": {"log10_prefactor_per_second_at_400_C": 18.8, "log10_rate_constant_per_second": {"r²SCAN+rVV10": [-14.3, -6.9], "rev-vdW-DF2": [-11.3, -0.3], "optB88-vdW": [-9.2, -2.9, 1.0]}}}, "fastest_reaction_by_r²SCAN+rVV10_at_400_C": {"equation": "aniline → NHPh* + H*, by N–H scission", "doubts": ["Some of these results are doubtful; see the notes after them."], "sort": "scission of its N–H bond", "lengths_at_its_top_Å": {"N–H, parting": 1.4}, "bader_charge_of_the_gas's_atoms_at_its_end_e": -1.69, "reaction_energy_eV": {"r²SCAN+rVV10": -3.72, "rev-vdW-DF2": -3.34, "optB88-vdW": -3.16, "spread": "0.56 eV (15%)"}, "vibrations": "calculated", "log10_prefactor_per_second_at_400_C": 13.5, "notes_on_the_results": {"doubts": ["By r²SCAN+rVV10 at 400 °C its H could return within a second, so its rate holds only if that H is carried off.", "Its reaction energy is that of a lower form of the product, to which no way was calculated."]}}, "other_reactions": [{"equation": "aniline → C₆H₆N* + H*, by C–H scission", "r²SCAN+rVV10": {"reaction_energy_eV": -3.48}}]}, "fluorinated HfO₂": {"cell": "1.19 nm², 97 atoms before the gas, 1×1 k-points and 570 eV", "doubts": ["Some of these results are doubtful; see the notes after them."], "whole_molecule": {"held_by": "1 bond between its N and the face's Hf and 1 hydrogen bond between its H and the face's F", "shortest_distances_Å": {"its N to the face's Hf": 2.37, "its H to the face's F": 1.97}, "its_most_stretched_bond": "N–C, by 4%", "bader_charge_of_the_bound_molecule_e": 0.12, "binding_energy_eV": {"r²SCAN+rVV10": -1.55, "rev-vdW-DF2": -1.36, "optB88-vdW": -1.51, "HSE06-D3(BJ)": -1.63, "ωB97M-V": -1.56, "spread": "0.27 eV (17%)"}, "vibrations": "calculated", "desorption": {"log10_prefactor_per_second_at_400_C": 17.3, "log10_rate_constant_per_second": {"r²SCAN+rVV10": [3.9, 7.0, 8.8], "rev-vdW-DF2": [5.8, 8.4, 10.0], "optB88-vdW": [4.3, 7.2, 9.1], "HSE06-D3(BJ)": [3.1, 6.3, 8.3], "ωB97M-V": [3.8, 6.8, 8.7], "spread": [2.7, 2.1, 1.7]}}}, "fastest_reaction_by_r²SCAN+rVV10_at_400_C": {"equation": "F* + aniline → NHPh* + HF", "sort": "condensation of its N–H with the face's F", "lengths_at_its_top_Å": {"H–N, parting": 2.26, "H–F, forming": 0.94, "N–Hf, forming": 2.46}, "reaction_energy_with_the_by_product_in_the_gas_eV": {"r²SCAN+rVV10": 0.96, "rev-vdW-DF2": 1.16, "optB88-vdW": 1.08, "HSE06-D3(BJ)": 0.81, "ωB97M-V": 0.81, "spread": "0.35 eV (36%)"}, "desorption_barrier_of_the_by_product_eV": {"r²SCAN+rVV10": 1.16, "rev-vdW-DF2": 1.05, "optB88-vdW": 1.1, "HSE06-D3(BJ)": 1.02, "ωB97M-V": 1.08, "spread": "0.14 eV (12%)"}, "vibrations": "calculated", "log10_prefactor_per_second_at_400_C": 12.6}, "other_reactions": [{"equation": "aniline → NHPh* + H*, by N–H scission", "r²SCAN+rVV10": {"reaction_energy_eV": -0.48}, "notes_on_the_results": {"doubts": ["At 400 °C its product mostly falls back."]}}], "notes_on_the_results": {"doubts": ["The face has rearranged under the bound molecule, in that 1 of its Hf–F bonds parted. The binding includes that, and no barrier to it was searched for."]}}}, "inhibitor_layers": {"Mo(110)": {"form": "a layer of C₆H₆N from aniline, held by N–Mo and C–Mo bonds (aniline → C₆H₆N* + ½ H₂)", "molecules_in_the_cell": 4, "molecules_per_nm2": 2.6, "height_Å": 2.8, "bonds_to_the_face": {"N–Mo": {"mean_Å": 2.29}, "C–Mo": {"for_each_molecule": 9.5, "mean_Å": 2.43}}, "share_of_the_face_hidden_from_above": 0.93, "widest_opening_from_above_Å": 1.1, "widest_opening_with_one_missing_Å": 4.7, "energy_of_adding_the_first_eV": {"r²SCAN+rVV10": -3.3, "rev-vdW-DF2": -3.06, "optB88-vdW": -2.84, "spread": "0.46 eV (14%)"}, "loss_by_H₂": {"equation": "C₆H₆N* + H₂ → aniline + H*", "doubts": ["Some of these results are doubtful; see the notes after them."], "top_eV": {"r²SCAN+rVV10": 1.12, "rev-vdW-DF2": 1.14, "optB88-vdW": 1.23, "spread": "0.11 eV (10%)"}, "note": "In r²SCAN+rVV10 its top is crossed far faster than this, and the rate is set by the escape of what leaves.", "reaction_energy_with_the_by_product_adsorbed_eV": {"r²SCAN+rVV10": -0.27, "rev-vdW-DF2": -0.11, "optB88-vdW": -0.04, "spread": "0.23 eV (85%)"}, "reaction_energy_with_the_by_product_in_the_gas_eV": {"r²SCAN+rVV10": 2.42, "optB88-vdW": 2.02}, "the_same_with_the_product_settled_to_a_lower_form_which_the_rates_do_not_use_eV": {"r²SCAN+rVV10": 2.03, "rev-vdW-DF2": 1.83, "optB88-vdW": 1.66, "spread": "0.37 eV (18%)"}, "vibrations": "calculated", "notes_on_the_results": {"doubts": ["A stretch of its way has no located saddle, and a higher one may lie there.", "One of its bonds parts where no saddle was located, so its saddle is that of another stage.", "The layer is crowded, in that its weakest molecule gains 0.5 eV less than a lone one in r²SCAN+rVV10. Any one molecule's loss can relieve that, so a fast loss may only thin the layer."]}}}, "fluorinated HfO₂": {"form": "a layer of whole aniline molecules (aniline → aniline*)", "molecules_in_the_cell": 4, "molecules_per_nm2": 3.3, "height_Å": 3.8, "bonds_to_the_face": {"N–Hf": {"for_each_molecule": 1.0, "mean_Å": 2.47}}, "share_of_the_face_hidden_from_above": 0.93, "widest_opening_with_one_missing_Å": 3.7, "energy_of_adding_the_first_eV": {"r²SCAN+rVV10": -1.55, "rev-vdW-DF2": -1.36, "optB88-vdW": -1.51, "HSE06-D3(BJ)": -1.63, "ωB97M-V": -1.56, "spread": "0.27 eV (17%)"}}}, "precursor_on_a_full_layer": {"Mo(110)": {"cell": "1.54 nm², with 140 atoms in the slab and its layer, 2×2 k-points and a cutoff of 510 eV", "doubts": ["Some of these results are doubtful; see the notes after them."], "whole_molecule": {"held_by": "the charge that it has traded with the surface, with hydrogen bonding of its Cl to an inhibitor's H", "shortest_distances_Å": {"its Cl to an inhibitor's H": 2.27}, "height_of_its_Mo_above_the_undisturbed_layer's_highest_heavy_atom_Å": 3.3, "bader_charge_of_the_bound_molecule_e": -0.88, "binding_energy_eV": {"r²SCAN+rVV10": -2.32, "rev-vdW-DF2": -1.84, "optB88-vdW": -2.09, "spread": "0.48 eV (21%)"}, "vibrations": "estimated", "desorption": {"log10_prefactor_per_second_at_400_C": 16.8, "log10_rate_constant_per_second": {"r²SCAN+rVV10": [-4.1, 0.6, 3.5], "rev-vdW-DF2": [0.5, 4.1, 6.4], "optB88-vdW": [-2.0, 4.9]}}}, "fastest_reaction_by_r²SCAN+rVV10_at_400_C": {"equation": "[C₆H₅N]H* + MoCl₅ → [C₆H₅N]MoCl₄* + HCl, where the inhibitor's group is in square brackets", "sort": "an attack at the inhibitor's own N–H", "lengths_at_its_top_Å": {"N–H, parting": 1.53, "H–Cl, forming": 1.43, "Mo–N, forming": 1.88}, "barrier_eV": {"r²SCAN+rVV10": 1.76, "rev-vdW-DF2": 1.5, "optB88-vdW": 1.49, "spread": "0.27 eV (15%)"}, "reaction_energy_with_the_by_product_in_the_gas_eV": {"r²SCAN+rVV10": -0.73, "rev-vdW-DF2": -0.54, "optB88-vdW": -0.74, "spread": "0.20 eV (27%)"}, "desorption_barrier_of_the_by_product_eV": {"r²SCAN+rVV10": 0.6, "rev-vdW-DF2": 0.57, "optB88-vdW": 0.63, "spread": "0.06 eV (10%)"}, "vibrations": "estimated", "log10_prefactor_per_second_at_400_C": 12.0}, "note_on_the_rates": "They take the molecule to wait as the bound ion, whose coverage isn't known. An empty site's rate, which is an upper limit, has a log10 of 2.3 at 400 °C in r²SCAN+rVV10.", "log10_rate_of_the_fastest_reaction_per_site_per_second": {"r²SCAN+rVV10": [-1.2, 1.1], "rev-vdW-DF2": [-2.4, 0.5, 0.4], "optB88-vdW": [0.9, 2.0]}, "notes_on_the_results": {"doubts": ["The bound precursor is partly or wholly an ion, with no bond to the face or the layer. Such ions repel, so this binding holds only for about one to a cell, and doesn't show that they would fill the sites. No hybrid checked that transfer of charge, which semilocal functionals tend to overstate."]}}, "fluorinated HfO₂": "It wasn't calculated, since this layer isn't shown to stay at any of these temperatures, by any of the methods."}, "precursor_on_a_layer_with_one_molecule_missing": {"Mo(110)": {"cell": "1.54 nm², with 127 atoms in the slab and its layer, 2×2 k-points and a cutoff of 510 eV", "not_searched": ["No further reaction was searched, since in the learned potential the precursor reacts freely with the face itself."], "whole_molecule": {"held_by": "bonding of its Mo to the face's Mo and bonding of its Cl to the face's Mo", "shortest_distances_Å": {"its Cl to the face's Mo": 2.48, "its Mo to the face's Mo": 2.53}, "height_of_its_Mo_above_the_undisturbed_layer's_highest_heavy_atom_Å": -0.2, "bader_charge_of_the_bound_molecule_e": -2.05, "binding_energy_eV": {"r²SCAN+rVV10": -6.45, "rev-vdW-DF2": -5.9, "optB88-vdW": -5.85, "spread": "0.60 eV (9%)"}, "vibrations": "estimated", "desorption": {"log10_prefactor_per_second_at_400_C": 18.1, "log10_rate_constant_per_second": {"r²SCAN+rVV10": [-42.8, -29.2, -20.6], "rev-vdW-DF2": [-37.5, -25.1, -17.2], "optB88-vdW": [-37.0, -24.7, -16.9], "spread": [5.8, 4.5, 3.7]}}}, "fastest_reaction_by_r²SCAN+rVV10_at_400_C": {"equation": "MoCl₅ → MoCl₄* + Cl*", "doubts": ["Some of these results are doubtful; see the notes after them."], "sort": "scission of its Mo–Cl bond", "reaction_energy_eV": {"r²SCAN+rVV10": -6.49, "rev-vdW-DF2": -5.87, "optB88-vdW": -5.77, "spread": "0.72 eV (11%)"}, "vibrations": "from the clean face and estimated", "notes_on_the_results": {"doubts": ["No barrier was found on the path to its product, so its rate is an upper limit.", "That nothing hinders its way from the gas is the learned potential's finding alone."]}}, "log10_rate_of_the_fastest_reaction_per_site_per_second": {"r²SCAN+rVV10": [4.1, 4.1, 4.0], "rev-vdW-DF2": [4.1, 4.1, 4.0], "optB88-vdW": [4.1, 4.1, 4.0], "spread": [0.0, 0.0, 0.0]}}, "fluorinated HfO₂": "It wasn't calculated, since this layer isn't shown to stay at any of these temperatures, by any of the methods."}, "comparison": {"about": "These are calculated steps on ideal slabs, and no forecast of whether or where a film grows, even where the methods agree. A rule that we built on such steps called 22 of 50 published cases of selective deposition rightly (44%), where always saying “no selectivity” gets 25. What follows comes from the same states as the rates above. The precursor's uptake is how often an empty site gains it for at least a second. Where the bound molecule stays that long, every collision is assumed to count, less any that a calculated saddle before that state turns back. Otherwise it's the collisions times the chance of its likeliest reaction that leaves its central atom there. It has a range where a product can fall back or carry that atom off, or where the whole molecule, if it ignored its neighbours, would fill most sites but leaves within a second, as the further step that uses that state up takes a second or no time. Where r²SCAN+rVV10 has a by-product leave within that second, its calculated exit is the further step, and gives no range. By our own criterion the inhibitor stays where a lone molecule takes the layer's form within 100 s at 100 Pa, and then can't return to the gas within a second. A form that loses an H to a metal, or an acidic one to a bare metallic nitride's N or a metal's adsorbed O (whose hop to the metal is assumed), stays instead unless it's over 0.2 eV uphill in free energy, with that H adsorbed or gone as H₂ at 0.1 Pa, and always where we lack the H's energy. The layer is then taken to be complete, unless heat removes one of its molecules, or takes one over the top of a scission on a metal (other than a β hydrogen's), within a second, which may only thin it, and the precursor then has no rate. Nor has it where a form that wouldn't last crosses such a top, or loses one of two fragments other than H, sooner than it returns to the gas. Otherwise, where no form stays the surface is taken to be clean, though a few molecules may still break there, and where only another form does, whose layer wasn't calculated, the precursor has no rate. A layer is full by our own cut-off on what a further molecule gains, and a missing molecule's site is as it was before the inhibitor came. Further bonds, cross-links and reactions of a molecule's leftover ligands are left out, and only a few sorts of loss were searched. A form that has given off a by-product is assumed not to return, though on a hydroxylated oxide it might, by taking a neighbouring OH's proton.", "the_inhibitor's_fate": {"Mo(110)": {"note": "These leave out its decomposition, which has no calculated rate.", "r²SCAN+rVV10": ["stays unless it decomposes", "stays unless it decomposes", "stays unless it decomposes"], "rev-vdW-DF2": ["stays unless it decomposes", "stays unless it decomposes", "stays unless it decomposes"], "optB88-vdW": ["stays unless it decomposes", "stays unless it decomposes", "stays unless it decomposes"]}, "fluorinated HfO₂": {"r²SCAN+rVV10": ["reacts too slowly to stay", "reacts too slowly to stay", "reacts too slowly to stay"], "rev-vdW-DF2": ["reacts too slowly to stay", "reacts too slowly to stay", "reacts too slowly to stay"], "optB88-vdW": ["reacts too slowly to stay", "reacts too slowly to stay", "reacts too slowly to stay"], "HSE06-D3(BJ)": ["reacts too slowly to stay", "reacts too slowly to stay", "reacts too slowly to stay"], "ωB97M-V": ["reacts too slowly to stay", "reacts too slowly to stay", "reacts too slowly to stay"]}}, "log10_of_the_precursor's_uptake_on_Mo(110)_over_that_on_fluorinated HfO₂": {"without the inhibitor": {"r²SCAN+rVV10": [0.0, "0.0 to 1.9", "0.0 to 4.6"], "rev-vdW-DF2": ["0.0 to 2.1", "0.0 to 5.5", "0.0 to 7.6"], "optB88-vdW": [0.1, "0.0 to 3.3", "0.0 to 5.8"], "spread": [3.0]}}, "at_400_C": {"the inhibitor": "By r²SCAN+rVV10, on Mo(110) the inhibitor stays unless it decomposes, and on fluorinated HfO₂ it reacts too slowly to stay. On Mo(110) no rate is given for the layer's loss by heat. On fluorinated HfO₂ the inhibitor would react in about 10^4.7 s, so a longer dose or a slightly lower barrier would leave some of it. The film's own surface is like Mo(110), so in this model further doses of the inhibitor would fare on the film as they do there.", "without the inhibitor": "By r²SCAN+rVV10, on Mo(110) the precursor binds by 6.8 eV and stays, and is assumed to be taken up at every collision, which is an upper limit, as any barrier on its way in is left out. On fluorinated HfO₂ the precursor is taken up by reacting (MoCl₅ → MoCl₄* + Cl*), at about 10^2 s⁻¹, or at about 10^4 s⁻¹ if that product, which can fall back, is used up at once. On fluorinated HfO₂ that reaction may have an easier way than the one that is given, so the rate may be too low. Its calculated uptake is left undecided between the two by all 3 methods. It's over 1 s⁻¹ on both by r²SCAN+rVV10 and optB88-vdW."}}, "run_times": {"about": "Measured hours of all the calculations that this pair draws on, most of which other records share. A card is a GPU.", "programs": ["dft", "dft", "PET-MAD-S 1.6.0", "simple-dftd3 1.7"], "r²SCAN+rVV10": {"core_hours": 1214.54, "card_hours": 0.94}, "rev-vdW-DF2": {"core_hours": 118.12}, "optB88-vdW": {"core_hours": 114.06}, "HSE06-D3(BJ)": {"core_hours": 113.34, "card_hours": 0.01}, "ωB97M-V": {"core_hours": 274.0}, "searches, and other runs": {"core_hours": 343.58, "card_hours": 0.26}}}